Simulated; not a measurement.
{"formula": "Mg14NiMnO16", "space_group": "Pmmm", "property": "magnetic ground state among collinear orders", "method": {"name": "r²SCAN+U (U = 2.4 eV on Ni and 1.7 eV on Mn)", "program": "dft", "known_error": "On oxides and halides with a U in our tests, it told rightly whether a magnet has a net moment or is an antiferromagnet in 158 of 184, missed measured ordered moments by 0.3 μB on average, and gave an order to 10 of 11 that really have none. Its competing phases and elements may have used any of our builds. Put on one zero, their energies agreed within 0.13 meV per atom in nine of ten, but about one magnetic run in fifty ended in another state."}, "notes": ["The moments are spins alone, and a site's is that within a sphere whose radius is about 0.4 of its atom's shortest bond.", "A label such as O7 counts that element's sites, in the structure's order.", "In our tests on oxides, the gap in r²SCAN with a U missed measured ones by 0.5 eV on average, and was about as often too wide as too narrow."], "caution": "Some of these results are doubtful; see the notes after them.", "structure": {"cell": {"a": 4.22, "b": 8.442, "c": 8.441}, "sites": [["Mg", "1a", 0, 0, 0], ["Mg", "1e", 0, 0.5, 0], ["Mg", "2o", 0.5, 0.2495, 0], ["Mg", "2p", 0.5, 0.2467, 0.5], ["Mg", "2s", 0.5, 0, 0.2511], ["Mg", "2t", 0.5, 0.5, 0.2481], ["Mg", "4u", 0, 0.2483, 0.2497], ["Ni", "1c", 0, 0, 0.5], ["Mn", "1g", 0, 0.5, 0.5], ["O", "1b", 0.5, 0, 0], ["O", "1d", 0.5, 0, 0.5], ["O", "1f", 0.5, 0.5, 0], ["O", "1h", 0.5, 0.5, 0.5], ["O", "2m", 0, 0.2488, 0], ["O", "2n", 0, 0.2444, 0.5], ["O", "2q", 0, 0, 0.248], ["O", "2r", 0, 0.5, 0.2431], ["O", "4v", 0.5, 0.25, 0.2508]], "relaxed_in": "r²SCAN+U (U = 2.4 eV on Ni and 1.7 eV on Mn)", "starting_structure": "a calculated one from the Materials Project"}, "values": {"magnetic_order": "antiferromagnetic", "kind_of_order_is_decided_in_this_method": true, "net_moment_μB_per_formula_unit": 0.0, "site_moments_μB": {"Ni": [1.64, -1.64], "Mn": [4.13, -4.13], "O7": [0.04, -0.04], "O8": [0.04, -0.04]}, "list_of_orders": [{"order": "the ground state's order (spins opposed in all of the Ni–Ni pairs at 4.22 Å, all of the Mn–Ni pairs at 4.22 Å, all of the Mn–Mn pairs at 4.22 Å and none of the Ni–Ni pairs at 8.44 Å)", "energy_meV_per_magnetic_atom": -78}, {"order": "spins opposed in all of the Ni–Ni pairs at 4.22 Å, all of the Mn–Ni pairs at 4.22 Å, all of the Mn–Mn pairs at 4.22 Å and all of the Ni–Ni pairs at 8.44 Å", "energy_meV_per_magnetic_atom": -78}, {"order": "spins opposed in all of the Ni–Ni pairs at 4.22 Å, half of the Mn–Ni pairs at 4.22 Å, all of the Mn–Mn pairs at 4.22 Å and none of the Ni–Ni pairs at 8.44 Å", "energy_meV_per_magnetic_atom": -59}, {"order": "Mn opposed to Ni (spins opposed in none of the Ni–Ni pairs at 4.22 Å, all of the Mn–Ni pairs at 4.22 Å, none of the Mn–Mn pairs at 4.22 Å and none of the Ni–Ni pairs at 8.44 Å)", "energy_meV_per_magnetic_atom": -44}, {"order": "parallel spins", "energy_meV_per_magnetic_atom": 0}]}, "ground_state": {"method": "r²SCAN+U", "program": "dft", "energy_above_hull_meV_per_atom": 7}, "notes_on_the_results": {"notes": ["By their coarse meshes of k-points, the list's energies can be several meV off.", "The lowest calculated mixture of competing phases rests on the fitted energy of Ni, with which that metal's compounds are usually off by 0.1 eV for each of its atoms, and seldom by over 0.3. Alloys and other metal-rich compounds of Ni are left out in r²SCAN+U, and one of them might lower the mixture.", "Spins are opposed in all of the Mn–Mn pairs at 4.22 Å and in all of the Ni–Ni pairs at 4.22 Å. The spins form alternating (120) layers, 3.0 Å apart. The pairs that O bridges at over 140° are Mn–O–Mn at 4.22 Å (180°), all opposed; Ni–O–Ni at 4.22 Å (180°), all opposed; and Mn–O–Ni at 4.22 Å (180°), all opposed.", "This is the lowest state found from 13 collinear starts. The list's distances and energies, per Ni or Mn atom, are from rougher runs with fewer k-points, on the structure relaxed from parallel spins. With the two compared states relaxed and with the full k-points, this state lies 79 meV per Ni or Mn atom below parallel spins. The list leaves out further states, from −59 up."]}}